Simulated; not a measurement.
{"formula": "FeRh2Ir5", "space_group": "I4/mmm", "property": "magnetocrystalline anisotropy and orbital moments", "method": {"name": "r²SCAN with spin–orbit coupling, in the projected form, by second variation, summed by tetrahedra", "program": "dft", "known_error": "On 20 ferromagnetic metals in our tests, given their measured structures and orders, it had the measured easy direction for 16 and the anisotropy constant within a factor of two for 10, but another order can reverse its sign. r²SCAN has no unique form for spins that can tilt. On 60 random magnets with small cells, in the DFT code but with smearing, older PAW data and coarser k-meshes, the spin–orbit part in its multicollinear form, which we trust less, differed from the projected form's by a median of 21%, and had the other sign for 6. In the projected form, second variation came within 10% of self-consistent runs for 56 of the 58 of those that had both."}, "notes": ["In the calculated order, spins are opposed in half of the Fe–Fe pairs at 3.81 Å and in all at 5.38 Å. The real crystal's pattern can be another.", "With so heavy an element, second variation can be a third off a self-consistent result.", "The anisotropy is for 0 K, and includes the dipolar energy. We haven't tested the orbital moments against measurements.", "An element's sites are numbered as they come in the structure.", "The remaining notes are on the crystal's structure and ground state.", "r²SCAN puts the magnetic metals Cr, Fe and Co too low in energy beside many of their compounds, so one that has been made can seem unstable, most of all where that element is among its competing phases.", "r²SCAN can give a metal moments that are too large, or that the real one lacks, and can choose the wrong order."], "values": {"anisotropy_constant_MJ_per_m3": 2.08, "anisotropy_energy_meV_per_magnetic_atom": 1.4, "easy_axis": "a", "hard_axis": "[0 1 0.04]", "direction_is_clear_of_the_k_point_error": true, "orbital_moments_μB": {"spins along a": {"Fe": 0.089, "Rh": 0.009, "Ir2": -0.003}, "spins along [0 −0.63 1]": {"Fe": 0.09, "Rh": -0.005, "Ir2": -0.002}}}, "structure": {"cell": {"a": 3.808, "c": 15.296}, "sites": [["Fe", "2a", 0, 0, 0], ["Rh", "4e", 0, 0, 0.2497], ["Ir", "2b", 0, 0, 0.5], ["Ir", "8g", 0, 0.5, 0.1244]], "relaxed_in": "r²SCAN", "starting_structure": "a calculated one from the Alexandria database"}, "ground_state": {"method": "r²SCAN", "program": "dft", "energy_above_hull_meV_per_atom": 22, "magnetic_order": "antiferromagnetic"}, "notes_on_the_results": {"notes": ["Spin–orbit coupling is added to the collinear state by second variation. In r²SCAN the spin moments within atomic spheres are Fe ±3.21, Ir2 ±0.03 μB.", "The easiest direction is a. Spins along [0 −0.63 1] cost 1.44 meV per magnetic atom more, and along [0 1 0.04], the hardest, 5.11. The barrier between the first two is K = 2.08 MJ/m³, to within about 0.08 from the k-points and how they are summed. The order has less symmetry than the crystal, and this is for the domain whose spins are reversed by the shortest step along b and kept by that along a.", "In meV per magnetic atom, the energy along [0 −0.63 1] less that along a is made of +1.42 from spin–orbit coupling in second variation with smearing, +0.00 from removing the smearing and +0.02 from the dipolar fields between the atoms (without a sample's shape). Half the change in each element's spin–orbit energy is Fe +0.00, Rh −0.67, Ir +1.18. That splits what two elements cause together equally between them, and would add up to the first part if second order were exact. Here the shares add up to +0.51, which is far from it, so they are at best a rough guide to which element causes the anisotropy.", "Orbital moments are means over a site's atoms, projected on orthogonalised (Löwdin) atomic orbitals, in second variation, and positive where parallel to the atom's spin.", "The dipolar part is summed over the spin density of the run without spin–orbit coupling. It leaves out each atom's field on itself, taking an atom to be all the points that lie nearest to it.", "In its projected form, r²SCAN sees the spin density only along the direction that is being tested, so a tilt of the spins away from that direction has no exchange field.", "The finest k-mesh has 5,400 points. The directions' energies are summed on it by tetrahedra, which have no smearing but converge more slowly with the k-mesh. The density, the spin and orbital moments and the elements' shares have a Gaussian smearing of 0.1 eV. The PAW data and the cutoff, of 627 eV, are the defaults of the DFT code."]}, "run_times": {"this_property": ["r²SCAN single point (16 atoms, 200 k-points, spin-polarised): 1.8 min on 8 vCPUs (Intel Xeon).", "NumPy and SciPy, dipolar sum over the spin density: 13 s on 8 vCPUs (Intel Xeon).", "r²SCAN single point with force-theorem magnetic anisotropy, continued from the converged state, 2 runs (16 atoms, 200 k-points, spin-polarised): 25 min (1,600-point k-mesh for the non-self-consistent bands) and 51 min (5,400-point k-mesh for the non-self-consistent bands) on 8 vCPUs (Intel Xeon).", "Together these used 11 vCPU-hours."]}}